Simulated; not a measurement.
{"formula": "Sr2MgIr4Sn3", "space_group": "P-4m2", "property": "electric field gradients and quadrupole couplings", "method": {"name": "r²SCAN", "program": "dft", "known_error": "These runs use's own PAW data, which differ from the ground state's."}, "notes": ["The gradients are for atoms at rest. Vzz is the tensor's principal value of largest size. A coupling is the size of eQVzz/h, for the isotope's tabulated quadrupole moment Q (Stone, IAEA, INDC(NDS)-0833, 2021). A site's number counts its element's sites in the structure's order.", "Spin–orbit coupling is left out, which can move the gradients at and beside Ir and Sn. In our tests it moved some heavy elements' by next to nothing, and Bi's in Bi₂Se₃ by over half."], "caution": "Some of these results are doubtful; see the notes after them.", "structure": {"cell": {"a": 4.417, "c": 11.161}, "sites": [["Sr", "2g", 0, 0.5, 0.2528], ["Mg", "1a", 0, 0, 0], ["Ir", "1c", 0.5, 0.5, 0.5], ["Ir", "1d", 0, 0, 0.5], ["Ir", "2g", 0, 0.5, 0.8651], ["Sn", "1b", 0.5, 0.5, 0], ["Sn", "2g", 0, 0.5, 0.6279]], "relaxed_in": "r²SCAN", "starting_structure": "a calculated one from the Alexandria database"}, "values": {"sites": {"Sr": {"Vzz_1e21_V_per_m2": 1.79, "asymmetry": 0.55, "isotope": "87Sr", "quadrupole_coupling_size_MHz": 13.2, "highest_NQR_line_MHz": 2.14}, "Mg": {"Vzz_1e21_V_per_m2": 0.44, "asymmetry": 0.0, "isotope": "25Mg", "quadrupole_coupling_size_MHz": 2.13, "highest_NQR_line_MHz": 0.638}, "Ir1": {"Vzz_1e21_V_per_m2": 11.8, "asymmetry": 0.0, "Vzz_axis": "along c", "isotope": "191Ir", "quadrupole_coupling_size_MHz": 234, "highest_NQR_line_MHz": 117}, "Ir2": {"Vzz_1e21_V_per_m2": 11.1, "asymmetry": 0.0, "Vzz_axis": "along c", "isotope": "191Ir", "quadrupole_coupling_size_MHz": 220, "highest_NQR_line_MHz": 110}, "Ir3": {"Vzz_1e21_V_per_m2": -15.9, "asymmetry": 0.94, "Vzz_axis": "along c (towards a neighbouring Sn)", "isotope": "191Ir", "quadrupole_coupling_size_MHz": 314, "highest_NQR_line_MHz": 179}, "Sn1": {"Vzz_1e21_V_per_m2": -1.64, "asymmetry": 0.0}, "Sn2": {"Vzz_1e21_V_per_m2": -7.07, "asymmetry": 0.01}}}, "ground_state": {"method": "r²SCAN", "program": "dft", "energy_above_hull_meV_per_atom": 25, "magnetic_order": "none"}, "notes_on_the_results": {"notes": ["By Löwdin's projections in the DFT code, Ir1's d orbitals hold 8.20 electrons, and dxy + dx²−y² − (dxz + dyz)/2 − dz² is −0.19, with z along the axis of Vzz; Ir2's d orbitals hold 8.20 electrons, and dxy + dx²−y² − (dxz + dyz)/2 − dz² is −0.20, with z along the axis of Vzz; Ir3's d orbitals hold 8.45 electrons, and dxy + dx²−y² − (dxz + dyz)/2 − dz² is +0.14, with z along the axis of Vzz. These counts move charge from anions to cations, so they compare only between sites with like neighbours, and to about 0.03 electron. A positive imbalance makes Vzz more positive, but uneven p orbitals, which aren't counted, often outweigh it.", "The gradient at Ir1, Ir2 and Ir3 is less sure than the known error says.", "At Sr, Mg, Sn1 and Sn2, a coarser mesh of k-points may change the gradient by up to a quarter, or by 0.04 × 10²¹ V/m² where it is small.", "Where the asymmetry is near 1, Vzz's sign and axis say little."]}, "run_times": {"this_property": ["r²SCAN single point with electric field gradients (10 atoms, 1,690 k-points): 3.5 min on 4 vCPUs (Intel Xeon).", "r²SCAN single point with electric field gradients on a coarser k-mesh as a check (10 atoms, 800 k-points): 62 s on 4 vCPUs (Intel Xeon).", "r²SCAN single point (10 atoms, 384 k-points): 36 s on 4 vCPUs (AMD EPYC).", "Together these used 21 vCPU-minutes."]}}